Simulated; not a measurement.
{"formula": "TmNi2SbO6", "space_group": "R3", "property": "effective masses", "method": {"name": "r²SCAN+U without spin–orbit coupling or phonons, as the bare bands' conductivity masses, averaged over each edge's carriers at 300 K", "program": "Our DFT code and BoltzTraP2 26.3.1"}, "notes": ["A carrier's mass is the harmonic mean over directions.", "The distance to the next band is the least at one k-point, among the states within 0.1 eV of the edge.", "A density-of-states mass is that of one band with both spins which would hold as many carriers.", "Spin–orbit coupling on its heavy atoms can change the masses markedly.", "Real 4f levels, which are left out, can lie within the gap, and then take the place of a band edge.", "The moments are held in their order, which a real crystal may have lost at 300 K. Another order, even of nearly the same energy, can halve or double a heavy mass.", "These masses can depend strongly on the U, and with the same U two codes differed by a quarter in one of our tests. Real carriers in such a crystal may hop as small polarons, which are left out.", "Coordinates of k are in the reciprocal axes of the conventional cell.", "The remaining notes are on the crystal's structure and ground state.", "Tm is calculated as trivalent, with its 4f electrons held in the core, so their moment and levels are left out. Its PAW file is pslibrary's, regenerated with an added f projector that was set by agreement with VASP.", "Tm's empty 4f level may really lie below the conduction band, and narrow the gap.", "In our tests on oxides of divalent Mn or Ni, the gap in r²SCAN with a U was mostly too narrow, by up to 1.8 eV.", "The ground state's values with spin–orbit coupling are our DFT code's without it, plus the changes that VASP finds in r²SCAN+U, since our DFT code can't add it with our PAW files that hold 4f electrons in the core.", "r²SCAN+U can choose the wrong magnetic order, or give one to a crystal that really has none."], "caution": "Some of these results are doubtful; see the notes after them.", "values": {"electron_mass_mₑ": 0.41, "electron_masses_by_direction_mₑ": {"in the ab plane": 0.4, "along c": 0.43}, "electron_density_of_states_mass_mₑ": 0.33, "effective_density_of_conduction_states_at_300_K_per_cm3": 4.8e+18, "conduction_bottom_at": "Γ", "distance_to_the_next_conduction_band_of_its_spin_eV": 0.74, "distance_to_the_conduction_bottom_of_the_other_spin_eV": 0.02, "hole_mass_mₑ": 6.8, "hole_masses_by_direction_mₑ": {"in the ab plane": 7.9, "along c": 5.4}, "hole_density_of_states_mass_mₑ": 14, "effective_density_of_valence_states_at_300_K_per_cm3": 1.4e+21, "valence_top_at": "near k = (0.49, −0.27, 0.16)", "distance_to_the_next_valence_band_of_its_spin_eV": 0.0, "distance_to_the_valence_top_of_the_other_spin_eV": 0.07}, "structure": {"cell": {"a": 5.247, "c": 14.275}, "sites": [["Tm", "3a", 0, 0, 0], ["Ni", "3a", 0, 0, 0.2046], ["Ni", "3a", 0, 0, 0.7103], ["Sb", "3a", 0, 0, 0.5096], ["O", "9b", 0.0091, 0.3552, 0.7771], ["O", "9b", 0.0547, 0.6869, 0.2697]], "relaxed_in": "r²SCAN+U (U = 2.4 eV on Ni)", "starting_structure": "a calculated one from the Alexandria database"}, "ground_state": {"method": "r²SCAN+U", "program": "our DFT code", "energy_above_hull_meV_per_atom": 27, "magnetic_order_without_4f_moments": "ferrimagnetic"}, "notes_on_the_results": {"notes": ["The valence band comes within 0.02 eV of its top at a point near k = (0.42, 0.13, 0.24) too.", "The remaining notes are on the crystal's structure and ground state.", "Its opposed Ni moments are equal, as in an antiferromagnet, and it counts as ferrimagnetic only because no symmetry relates their sites."], "on_the_method": {"known_error": "We have no test on magnets or on bands as narrow as its holes', whose masses depend strongly on the functional and the U, and whose real carriers often hop as small polarons."}}, "run_times": {"this_property": ["Our DFT code, r²SCAN+U single point with band energies, 5 runs (10 atoms, 7×7×7 k-mesh, spin-polarised): from 10 s (bands at 150 k-points) to 37 s (bands at 303 k-points) on 16 vCPUs, summing to 2.0 min.", "Our DFT code, r²SCAN+U single point with band energies, 2 runs (10 atoms, 7×7×7 k-mesh, spin-polarised): 14 s (bands at 3 k-points) and 14 s (bands at 1 k-point) on 4 vCPUs (AMD EPYC).", "BoltzTraP2, band interpolation and Boltzmann transport (10 atoms, 6 bands, 494 irreducible k-points): 44 s on 4 vCPUs (AMD EPYC).", "Together these used 38 vCPU-minutes."]}}